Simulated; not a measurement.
{"subject": "Diffusion of one Mn adatom on monolayer MoS₂ under 1.5% of biaxial tension", "series": ["Adatoms on monolayer MoS₂ under 1.5% of biaxial tension, in which the adatom changes", "Mn adatoms on monolayer MoS₂, under strain, in which the biaxial strain changes"], "substrate": "The cell has Mo₁₆S₃₂ and one adatom, in 12.88 × 12.88 Å at 60°, and is 18.6 Å high. The sheet is free-standing, with no atom held, and its unstrained r²SCAN+rVV10 lattice constant is 3.172 Å. The clean slab was relaxed in each semilocal method, also from one random shake, which found nothing lower by over 0.02 eV.", "method": {"r²SCAN+rVV10": "Plane-wave PAW in our DFT code, with a cutoff of 510 eV (the middle of a smooth one), 2 × 2 k-points centred on Γ, Gaussian smearing of 0.01 eV extrapolated to zero, and a dipole correction. Spin is collinear, with a free moment. Each site and saddle is converged to 0.03 eV/Å on DFT's own forces, and each saddle's DFT curvature along its path is negative or nearly zero, unless a doubt says otherwise. Forces had an SCF tolerance of 1e-6 eV an atom, which is looser than the default. Each energy had the default, and the program's search for lower electronic states.", "rev-vdW-DF2": "Converged in the same way at its own lattice constant (-0.1%), with a cutoff of 420 eV. r²SCAN+rVV10's points didn't give its barriers, so it had a search of its own, from those paths.", "PBEsol": "Converged in the same way at its own lattice constant (-1.0%), with a cutoff of 420 eV. r²SCAN+rVV10's points didn't give its barriers, so it had a search of its own, from those paths.", "HSE06+D3(BJ)": "Single points on r²SCAN+rVV10's structures, at 420 eV, with the search for lower electronic states. D3 has its published weights, under which its coefficients can jump along a path, so the barriers are HSE06's without it. Only each route's highest saddle was repeated.", "search": "The learned potential PET-OMat-S v1.0.0, corrected to this case's 35 r²SCAN+rVV10 points, proposed the structures. From 6 unlike places it found 3 sites and traced 2 paths between sites. Exchange with the surface's atoms isn't covered. Every energy here is DFT's, but which sites a saddle joins, and the stability of each point in other directions, rest on that corrected potential.", "left_out": "The energies have no zero-point or thermal part, and no spin–orbit coupling. The cell is neutral, and the surface has no defects but those named."}, "known_errors": ["Against 87 measured barriers on flat faces, mostly of metals, r²SCAN+rVV10's median error is 26% (0.08 eV), more often too high than too low, which misses our mark of 20%. Between cases that share an adatom or a substrate and differ by over 0.1 eV, it has the right order in 169 of 186 pairs, with a mean error of 47% of the mean difference. The measurements have errors too, and those of different laboratories sometimes differ severalfold. Only 9 of them aren't on metals (Ge(001), Si(001), TiO2(110), graphene), and there the median error is 31% (0.09 eV), or 26% in PBEsol.", "Against 26 measured adsorption energies of metal atoms, nearly all on metals, r²SCAN+rVV10's median error is 26% (0.53 eV; always guessing the measured median gives 15%), and it binds too strongly in 21. That misses our mark of 10%.", "A harder search from other starts, begun on another potential, was made for 10 random cases of this sort. It changed 1 of 8 barriers by over 0.03 eV (+0.03 eV), and 1 more had a value in only one of the searches. Rearranged structures are only met by chance, and it met one over 0.1 eV below the usual search's lowest in none of those cases. In one its lowest site was 0.4 eV (15%) higher.", "In 5 random cases on sheets, a wider cell changed barriers by a mean of 0.01 eV (2% of their mean size) and at most 0.02 eV, and adsorption energies by a mean of 0.03 eV (1% of their mean size) and at most 0.08 eV. In 1 case the larger cell gave no barrier."], "meanings": "An adsorption energy is from the clean slab and the free atom, and is negative where the atom binds. A barrier for hopping is the highest saddle on the lowest route that was found from the adatom's lowest site to a copy of it, less that site's energy. A structure counts as rearranged, and not as a site, if an atom of the slab has left its place, or if the adatom lies over 2 Å below where it would touch the slab from above (by covalent radii).", "doubts": ["Some of these results are doubtful; see the notes after them."], "energies_eV": {"barrier for hopping, in the easiest direction": {"r²SCAN+rVV10": 0.272, "rev-vdW-DF2": 0.532, "PBEsol": 0.708, "HSE06": 0.24}, "adsorption energy": {"r²SCAN+rVV10": -1.233, "rev-vdW-DF2": -1.297, "PBEsol": -1.807, "HSE06+D3(BJ)": -1.147}}, "agreement_between_methods": ["The barrier for hopping spans 0.468 eV among these 4 methods, or 107% of their mean size.", "The adsorption energy spans 0.660 eV among these 4 methods, or 48% of their mean size.", "They agree on the sign of each energy that more than one of them gives."], "second_code": "r²SCAN+rVV10 single points in VASP, on our DFT code's structures in that functional, at 600 eV and with its own PAW datasets, put the barrier for hopping in the easiest direction at 0.269 eV. That is -0.003 eV (-1%) from our DFT code's, and VASP's largest force on a free atom is 0.09 eV/Å.", "rates_per_second": {"about": "At 25, 100, 250 and 400 °C, for crossing one copy of that saddle from the site that its barrier counts from, by transition-state theory with no tunnelling or recrossing. Every method takes r²SCAN+rVV10's prefactors, which treat the adatom alone, on a held slab, as a quantum harmonic oscillator. The prefactors haven't been checked against measurements, and an error of 0.1 eV in a barrier changes a rate 49-fold at 25 °C and 5.6-fold at 400 °C.", "hopping, in the easiest direction": {"prefactor": "3.0e12, 3.0e12, 3.0e12, 3.0e12 (from vibrations of 3.5, 3.5 and 4.0 THz at the site, and 3.8 and 4.3 THz across the saddle)", "r²SCAN+rVV10": "7.5e7, 6.3e8, 7.1e9, 2.7e10", "rev-vdW-DF2": "3.0e3, 1.9e5, 2.2e7, 3.1e8", "PBEsol": "3.2e0, 8.1e2, 4.5e5, 1.5e7", "HSE06": "2.6e8, 1.7e9, 1.4e10, 4.7e10", "fastest_over_slowest": "8.1e7, 2.1e6, 3.2e4, 3.2e3"}}, "routes_in_r²SCAN+rVV10": {"barrier for hopping, in the easiest direction": "Routes of this height span the whole plane. On the corrected potential one of them has 2 moves, of 1.9 and 1.9 Å, and advances by (1.6, 2.8) Å."}, "sites_and_saddles_in_r²SCAN+rVV10": {"lowest site": {"place": "the site above Mo", "nearest_neighbours_A": "3 S at 2.51, 1 Mo at 3.16", "height_over_the_clean_slab's_outermost_atom_A": 1.65, "most_displaced_atom_of_the_slab": "S, by 0.05 Å", "adatom's_Bader_charge_e": 0.8, "adatom's_Hirshfeld_moment_muB": 5.33, "cell's_moment_muB": 5.0, "highest_filled_and_lowest_empty_level_at_the_sampled_k_points_from_the_vacuum_eV": {"HSE06+D3(BJ)": [-4.24, -3.97]}, "atoms_around_the_adatom_A": "Mn 0.00 0.00 0.00; S -1.65 0.95 -1.64; S 0.00 -1.90 -1.64; S 1.65 0.95 -1.64; Mo 0.00 0.00 -3.16; S -3.24 -1.87 -1.64; S 0.00 3.74 -1.64; S 3.24 -1.87 -1.64"}, "saddle of the hop": {"energy_over_the_lowest_site_eV": 0.272, "place": "0.8 Å from a hexagon's centre", "nearest_neighbours_A": "2 S at 2.48, 1 S at 3.18, 1 S at 3.46, 1 Mo at 3.53", "height_over_the_clean_slab's_outermost_atom_A": 1.82, "most_displaced_atom_of_the_slab": "S, by 0.05 Å", "adatom's_Bader_charge_e": 0.8, "adatom's_Hirshfeld_moment_muB": 5.49, "cell's_moment_muB": 7.0, "adatom's_rough_share_of_the_motion_along_the_path": 0.97, "atoms_around_the_adatom_A": "Mn 0.00 0.00 0.00; S 0.95 -1.36 -1.84; S -0.70 1.50 -1.84; S -2.27 -1.31 -1.80; S 2.56 1.48 -1.81; Mo 0.95 0.55 -3.35; Mo -0.69 -2.26 -3.36; Mo -2.30 0.53 -3.36"}, "other site 1": {"energy_over_the_lowest_site_eV": 0.154, "place": "a hexagon's centre", "nearest_neighbours_A": "2 S at 2.17, 1 S at 2.18, 3 Mo at 3.12", "height_over_the_clean_slab's_outermost_atom_A": 1.0, "most_displaced_atom_of_the_slab": "S, by 0.17 Å", "adatom's_Bader_charge_e": 0.97, "adatom's_Hirshfeld_moment_muB": 3.53, "cell's_moment_muB": 3.0, "highest_filled_and_lowest_empty_level_at_the_sampled_k_points_from_the_vacuum_eV": {"r²SCAN+rVV10": [-4.53, -4.05]}, "atoms_around_the_adatom_A": "Mn 0.00 0.00 0.00; S 0.00 1.98 -0.89; S 1.72 -0.99 -0.89; S -1.72 -0.99 -0.89; Mo 1.61 0.93 -2.50; Mo -1.61 0.93 -2.50; Mo 0.00 -1.87 -2.50; S 3.24 1.87 -1.00; S -3.24 1.87 -1.00; S 0.00 -3.75 -1.00"}, "other site 2": {"energy_over_the_lowest_site_eV": 0.156, "place": "a hexagon's centre", "nearest_neighbours_A": "3 S at 2.53", "height_over_the_clean_slab's_outermost_atom_A": 1.7, "most_displaced_atom_of_the_slab": "Mo, by 0.03 Å", "adatom's_Bader_charge_e": 0.82, "adatom's_Hirshfeld_moment_muB": 5.35, "cell's_moment_muB": 5.0, "atoms_around_the_adatom_A": "Mn 0.00 0.00 0.00; S 0.00 1.88 -1.69; S 1.63 -0.94 -1.69; S -1.63 -0.94 -1.69; Mo 1.62 0.94 -3.22; Mo -1.62 0.94 -3.23; Mo 0.00 -1.88 -3.23; S 3.23 1.87 -1.70; S -3.24 1.87 -1.70; S 0.00 -3.74 -1.70"}}, "in_the_other_searches": {"rev-vdW-DF2": {"lowest site": {"place": "a hexagon's centre", "nearest_neighbours_A": "3 S at 2.15, 3 Mo at 3.06", "size_of_the_adatom's_moment_muB": 3.05}, "saddle of the easiest hop": {"place": "0.9 Å from a hexagon's centre", "nearest_neighbours_A": "2 S at 2.28, 1 S at 3.10, 1 Mo at 3.20", "size_of_the_adatom's_moment_muB": 4.55}}, "PBEsol": {"lowest site": {"place": "a hexagon's centre", "nearest_neighbours_A": "3 S at 2.12, 3 Mo at 3.00", "size_of_the_adatom's_moment_muB": 2.91}, "saddle of the easiest hop": {"place": "0.7 Å from a hexagon's centre", "nearest_neighbours_A": "2 S at 2.10, 1 S at 2.74, 1 Mo at 2.93", "size_of_the_adatom's_moment_muB": 3.33}}}, "clean_surface": {"band_edges_on_a_Γ_centred_3x3_mesh_from_the_vacuum_eV": {"r²SCAN+rVV10": [-6.05, -4.64], "HSE06+D3(BJ)": [-6.31, -4.5]}, "the_same_at_the_k_points_of_the_adatom's_runs,_which_can_miss_the_edges": {"r²SCAN+rVV10": [-6.05, -4.45], "HSE06+D3(BJ)": [-6.31, -4.27]}}, "free_atom": {"moment_muB": {"r²SCAN+rVV10": 5.0, "rev-vdW-DF2": 5.0, "PBEsol": 5.0, "HSE06+D3(BJ)": 5.0}}, "notes_on_the_results": {"doubts": ["In r²SCAN+rVV10 the lowest site, saddle of the hop and other site 2 have partly filled or nearly touching levels, so the energy and moment there may depend on the cell and the k-mesh, and no polaron was sought.", "For the saddle of the hop, the program warned in HSE06+D3(BJ) of excitonic instability.", "In HSE06+D3(BJ) the saddle of the hop has partly filled or nearly touching levels, so the energy and moment there may depend on the cell and the k-mesh, and no polaron was sought.", "In r²SCAN+rVV10, rev-vdW-DF2 and HSE06+D3(BJ) the spin differs between a site and its saddle. The barrier assumes that it changes freely, and a crossing of the two states elsewhere on the path could lie higher.", "The methods give the adatom unlike spins at its lowest site, with 5.3 μB in r²SCAN+rVV10, 3.0 μB in rev-vdW-DF2, 2.9 μB in PBEsol and 5.4 μB in HSE06+D3(BJ)."]}, "run_times": ["r²SCAN+rVV10 scan of a sheet's lattice constant in our DFT code (3 atoms): 13 s on 8 vCPUs (AMD EPYC).", "r²SCAN+rVV10 relaxation of a clean slab in our DFT code (48 atoms): 180 s on 16 vCPUs (AMD EPYC).", "search for sites and paths on the learned potential PET-OMat-S v1.0.0 (49 atoms): 53 s on 8 vCPUs (AMD EPYC).", "r²SCAN+rVV10 single points that steer the search in our DFT code, 6 runs (49 atoms): 84 to 679 s each on 16 vCPUs (AMD EPYC, Intel Xeon).", "search for sites and paths on the learned potential PET-OMat-S v1.0.0, corrected to the DFT points so far, 10 runs (49 atoms): 80 to 238 s each on 8 vCPUs (AMD EPYC, Intel Xeon).", "r²SCAN+rVV10 points that settle a minimum, and its search for lower states, in our DFT code, 3 runs (49 atoms): 426 to 839 s each on 16 vCPUs (AMD EPYC, Intel Xeon).", "r²SCAN+rVV10 points that settle a saddle, and its search for lower states, in our DFT code (49 atoms): 1,083 s on 16 vCPUs (Intel Xeon).", "r²SCAN+rVV10 single point of a clean slab, with the search for lower states, in our DFT code (48 atoms): 300 s on 16 vCPUs (Intel Xeon).", "r²SCAN+rVV10 states of a free atom in our DFT code (1 atoms): 39 s on 8 vCPUs (AMD EPYC).", "r²SCAN+rVV10 single point of a clean slab, for its band edges, in our DFT code (48 atoms): 10 s on 32 vCPUs (AMD EPYC).", "r²SCAN+rVV10 single points for the adatom's vibrations in our DFT code, 2 runs (49 atoms): 148 to 185 s each on 16 vCPUs (AMD EPYC).", "rev-vdW-DF2 scan of a sheet's lattice constant in our DFT code (3 atoms): 16 s on 8 vCPUs (AMD EPYC).", "rev-vdW-DF2 relaxation of a clean slab in our DFT code, 2 runs (48 atoms): 27 to 107 s each on 16 vCPUs (AMD EPYC 9755, Intel Xeon Platinum 8488C).", "rev-vdW-DF2 single point of a clean slab, with the search for lower states, in our DFT code (48 atoms): 84 s on 16 vCPUs (Intel Xeon).", "rev-vdW-DF2 states of a free atom in our DFT code (1 atoms): 22 s on 8 vCPUs (AMD EPYC).", "rev-vdW-DF2 points that settle a minimum, and its search for lower states, in our DFT code, 3 runs (49 atoms): 177 to 426 s each on 16 vCPUs (AMD EPYC, Intel Xeon).", "rev-vdW-DF2 points that settle a saddle, and its search for lower states, in our DFT code, 2 runs (49 atoms): 208 to 272 s each on 16 vCPUs (AMD EPYC).", "rev-vdW-DF2 single points that steer the search in our DFT code, 2 runs (49 atoms): 125 to 697 s each on 16 vCPUs (AMD EPYC, Intel Xeon).", "PBEsol scan of a sheet's lattice constant in our DFT code (3 atoms): 12 s on 8 vCPUs (AMD EPYC).", "PBEsol relaxation of a clean slab in our DFT code, 2 runs (48 atoms): 10 to 94 s each on 16 vCPUs (AMD EPYC 9755).", "PBEsol single point of a clean slab, with the search for lower states, in our DFT code (48 atoms): 43 s on 16 vCPUs (AMD EPYC 9755).", "PBEsol states of a free atom in our DFT code (1 atoms): 10 s on 8 vCPUs (AMD EPYC).", "PBEsol points that settle a minimum, and its search for lower states, in our DFT code, 4 runs (49 atoms): 101 to 370 s each on 16 vCPUs (AMD EPYC, Intel Xeon).", "PBEsol points that settle a saddle, and its search for lower states, in our DFT code, 2 runs (49 atoms): 148 to 227 s each on 16 vCPUs (AMD EPYC).", "PBEsol single points that steer the search in our DFT code, 2 runs (49 atoms): 49 to 104 s each on 16 vCPUs (AMD EPYC).", "HSE06+D3(BJ) single point of a clean slab, with the search for lower states, in our DFT code (48 atoms): 24 s on one H100.", "HSE06+D3(BJ) states of a free atom in our DFT code (1 atoms): 39 s on 8 vCPUs (Intel Xeon).", "HSE06+D3(BJ) single point of a clean slab, for its band edges, in our DFT code (48 atoms): 8 s on one H100.", "HSE06+D3(BJ) single points, with the search for lower states, in our DFT code (49 atoms): 2,752 s on 32 vCPUs (Intel Xeon)."]}